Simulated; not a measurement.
{"formula": "TiSnF6", "space_group": "Fm-3m", "property": "elastic stiffness", "method": {"name": "r²SCAN, from the stresses under strains of about 1% with the atoms relaxed, at 0 K", "program": "dft", "known_error": "In our tests of r²SCAN on semiconductors and insulators without moments, the bulk modulus was typically 6% from the measured one (167 crystals), and the shear modulus 4%, mostly too high (57)."}, "notes": ["The constants are the independent ones, in Voigt's notation.", "The first three moduli are a polycrystal's, as Hill's means of Reuss's and Voigt's bounds, and they give the sound speeds and the Debye temperature. The hydrostatic bulk modulus is a single crystal's, in the limit of zero pressure. The minimum conductivity is Cahill's estimate of what vibrations alone would carry in the same solid fully disordered, at high temperature, and isn't the crystal's.", "An elastically stable crystal can still have unstable vibrations.", "The values leave out spin–orbit coupling.", "The remaining notes are on the crystal's structure and ground state.", "The gap of a halide in r²SCAN is typically 25 to 35% too narrow, by our tests."], "caution": "Some of these results are doubtful; see the notes after them.", "structure": {"cell": {"a": 8.523}, "sites": [["Ti", "4a", 0, 0, 0], ["Sn", "4b", 0.5, 0.5, 0.5], ["F", "24e", 0.22, 0, 0]], "relaxed_in": "r²SCAN", "starting_structure": "a calculated one, made by putting other elements into a structure from the Materials Project or the Crystallography Open Database and relaxing it with the learned potential PET-OMat"}, "values": {"bulk_modulus_GPa": 55.9, "shear_modulus_GPa": 14.9, "young_modulus_GPa": 41.0, "poisson_ratio": 0.38, "elastically_stable": true, "elastic_constants_GPa": {"C11": 127, "C12": 20.1, "C44": 3.8}, "density_g_per_cm3": 3.01, "hydrostatic_bulk_modulus_GPa": 55.9, "bulk_modulus_bounds_GPa": [55.9, 55.9], "shear_modulus_bounds_GPa": [6.0, 23.8], "universal_anisotropy_index": 15, "bulk_over_shear_modulus": 3.75, "young_moduli_along_x_y_z_GPa": [122, 122, 122], "linear_compressibilities_along_x_y_z_per_TPa": [5.96, 5.96, 5.96], "longitudinal_sound_speed_km_per_s": 5.02, "transverse_sound_speed_km_per_s": 2.22, "mean_sound_speed_km_per_s": 2.51, "debye_temperature_K": 278, "minimum_lattice_thermal_conductivity_W_per_m_K": 0.73}, "ground_state": {"method": "r²SCAN", "program": "dft", "energy_above_hull_meV_per_atom": 49, "magnetic_order": "none"}, "notes_on_the_results": {"notes": ["The crystal is so anisotropic that its polycrystal's shear modulus, and what follows from that, is only a rough guide.", "The remaining notes are on the crystal's structure and ground state.", "The crystal lies 49 meV per atom above another structure of this formula, one from our own calculations in space group P-1."]}, "run_times": {"this_property": ["r²SCAN relaxation in a fixed cell for the elastic constants, 3 runs (8 atoms, 5×5×5 k-mesh): from 7 s (1 step) to 15 s (4 steps) on 4 vCPUs (AMD EPYC), summing to 36 s."]}}